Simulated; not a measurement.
{"material": "amorphous SiO₂/largely crystalline HfO₂ with an oxide layer of 50% Pa and 50% Ti, at 3.6×10¹⁴ cations/cm²", "family": "thinner and thicker dipole layers between amorphous silica and largely crystalline hafnia", "design": {"dopant": "Pa", "codopant": "Ti", "share": 50, "cations": 4}, "added_cations_1e14_per_cm2": {"Pa": 1.81, "Ti": 1.81}, "method": "Learned potentials made this structure. NEP89 quenched the two films, and PET-MAD relaxed them, and then, with every mass set to 25 u, melted the middle of the stack at 5000 K, held it at 3200 K for 4.5 ps, cooled it to 1400 K in 9 ps and then to 100 K, and relaxed it. r²SCAN at 500 eV (PAW, Γ point, dipole correction) then relaxed it for up to 12 steps, towards 0.12 eV/Å. Atoms tagged 0 stayed where the potentials put them, and those tagged 2 moved as one body. The undoped stacks' and crystalline oxides' values were calculated beforehand in the DFT code, with the same PAW files. A threshold shift is the vacuum step of a blank, which is the same stack with a layer of HfO₂, less this stack's. The blank's layer has as many cations as this one. What HSE06 adds to the blank is taken from a blank with eight. No cell was tested for whether bonds still join the silica to the hafnia.", "check_against_measurements": "At this dose the method failed its check. With La, Al and Y, mean shifts from the blank were 0.165 V off, where predicting no shift gives 0.166, though the three came out in the measured order. From the stack with no layer, which wasn't the check's zero, they were 0.05 V off. The measured values were interpolated or scaled from other doses, and the other elements and quantities are unchecked at this one. No measured shift was compared for Pa. Measured with Ti alone, in other stacks: about +0.25 V for 1 nm of its oxide (Maeng et al., Applied Physics Letters 96, 082905, 2010).", "limits": "There is no silicon channel, gate metal or fixed charge, and the layer was put at the interface by hand. The potentials have no explicit long-range electrostatics. PET-MAD's energies favour large dipoles more than r²SCAN's do, so it probably exaggerates differences between layers. The slab's free faces can set its gap. The melt's height is fixed by an assumed volume for each oxide, which the added thickness mostly repeats.", "note": "This is one small glass. Its step scatters from glass to glass by 0.6 to 1.2 V, depending on the layer, so only the mean of many is a prediction. A state's shares are as the DFT code divides it among the atoms, and another division would give other shares.", "zero_of_the_shifts": "The blank only adds HfO₂ to HfO₂, which should shift nothing, yet its vacuum step lies 0.21 ± 0.05 V from that of the stack with no layer, for an unknown cause. So the zero of these shifts is unsure by about that much, and those from the blank were mostly more negative than the measured ones. This layer's mean shift is negative from the blank and positive from the stack with no layer, so the calculation doesn't show which way it moves a threshold.", "threshold_shift_of_all_cells_V": {"mean": -0.113, "standard_error": 0.058, "cells": 128, "mean_from_the_stack_with_no_layer": 0.1}, "r2SCAN": {"vacuum_step_hafnia_less_silica_eV": -1.591, "slab_gap_eV": 3.375, "highest_filled_state_shares": {"O": 0.93, "Si": 0.01, "Hf": 0.02, "Pa": 0.02, "Ti": 0.02}, "lowest_empty_state_shares": {"O": 0.1, "Si": 0.0, "Hf": 0.01, "Pa": 0.89, "Ti": 0.0}, "threshold_shift_V": 0.342, "largest_force_left_eV_per_angstrom": 0.089, "dopants": {"Pa": {"effective_coordination_number": 5.07, "oxygen_bond_angstrom": 2.146, "share_of_its_oxygens_on_Si": 0.5, "share_of_its_oxygens_on_Hf": 0.5}, "Ti": {"effective_coordination_number": 4.02, "oxygen_bond_angstrom": 1.855, "share_of_its_oxygens_on_Si": 0.67, "share_of_its_oxygens_on_Hf": 0.44}}, "Si_O_Si_bridges": 42, "oxygens_on_one_Si": 12, "O_O_bonds": 0}, "structure_from_the_learned_potentials": {"cell_angstrom": [10.5, 10.5, 28.0], "elements": "O O O O O O O O O O Si O O Si O Si O Si Si Si O O Si O Si Si O O O O O O O O O Si Si Si Si O O O O Si Si Si Si O O O O O O Si O Si Si Si O Si Si O O O Si O O O O O O O Hf O O Hf O O O Hf Hf O Hf O Hf Hf Hf Hf O Hf O O Hf O O O Hf Hf Hf O O O O O O O O O O O O Hf Hf O Hf Hf O O O Hf O O Hf O O O O O Hf O O O O O O Hf O O Hf O O O O Hf O Pa O O Ti Ti O O O O O Pa O", "tags": "0000001010011001100101110011100000010111111100110101001010111010101111111112112222111122112121221122222111122212112212111111212121221221221122221111111111111", "positions_angstrom": [[5.554, 1.892, 6.294], [6.562, 4.452, 5.785], [10.26, 9.547, 7.731], [0.335, 1.472, 8.85], [4.855, 10.169, 7.658], [3.696, 0.195, 5.317], [10.163, 6.968, 13.013], [0.95, 10.071, 5.404], [0.081, 9.833, 13.227], [6.982, 8.707, 7.759], [5.445, 3.518, 6.588], [1.952, 8.538, 12.106], [4.359, 0.817, 11.604], [2.313, 3.588, 6.221], [0.058, 5.784, 7.996], [3.696, 6.849, 9.606], [2.502, 5.842, 12.184], [0.138, 5.9, 6.382], [1.889, 1.726, 8.453], [3.003, 1.132, 15.306], [4.656, 7.613, 8.563], [2.143, 7.003, 9.099], [3.062, 7.391, 12.295], [7.903, 3.438, 9.506], [2.177, 0.62, 5.778], [10.296, 10.442, 9.06], [6.488, 4.249, 17.049], [1.806, 0.799, 11.949], [8.926, 2.268, 11.693], [8.821, 9.131, 5.7], [3.919, 3.954, 6.13], [5.776, 3.847, 8.178], [0.394, 7.495, 6.032], [2.238, 0.575, 7.386], [6.264, 9.827, 5.518], [5.801, 0.179, 11.194], [7.304, 8.705, 6.146], [3.021, 1.621, 11.261], [0.823, 6.075, 9.381], [9.829, 1.607, 14.179], [8.778, 0.618, 9.514], [6.432, 5.642, 10.217], [4.014, 7.602, 10.996], [2.662, 4.691, 11.028], [7.601, 5.665, 6.228], [6.919, 4.729, 8.982], [8.134, 1.966, 10.27], [6.312, 10.034, 12.6], [7.612, 5.646, 7.85], [3.788, 5.242, 9.956], [9.173, 5.46, 5.781], [9.974, 2.086, 17.069], [2.057, 3.175, 7.769], [10.387, 9.056, 6.188], [0.398, 9.737, 10.392], [5.102, 0.3, 6.174], [7.106, 6.203, 11.594], [5.566, 8.991, 8.524], [1.264, 4.713, 10.17], [1.045, 9.846, 11.91], [8.77, 2.461, 13.304], [7.103, 7.134, 5.691], [6.162, 6.206, 12.877], [1.957, 2.213, 5.355], [9.381, 6.788, 11.622], [1.336, 4.87, 5.871], [5.75, 9.559, 10.019], [7.964, 7.627, 11.413], [2.971, 3.217, 11.636], [10.319, 6.902, 10.33], [2.904, 1.563, 9.658], [6.651, 1.45, 10.686], [4.817, 3.059, 17.452], [0.944, 4.929, 15.145], [0.035, 9.862, 16.505], [1.277, 7.259, 21.15], [5.006, 6.385, 15.77], [8.322, 6.984, 19.04], [8.276, 5.893, 22.626], [10.027, 4.594, 22.255], [4.779, 2.01, 21.153], [4.779, 5.89, 22.622], [9.872, 5.739, 18.553], [9.482, 4.571, 16.752], [1.006, 3.544, 16.568], [8.28, 8.372, 16.664], [6.525, 9.842, 22.252], [6.53, 4.597, 22.253], [1.061, 4.523, 18.415], [6.608, 0.358, 18.604], [6.525, 8.37, 20.86], [1.401, 1.649, 18.916], [1.276, 2.008, 21.154], [8.224, 4.46, 18.922], [1.276, 8.699, 22.675], [8.275, 0.64, 22.63], [4.57, 8.014, 17.108], [10.154, 0.559, 18.427], [10.025, 9.844, 22.253], [3.028, 3.119, 20.869], [10.027, 3.12, 20.867], [8.274, 8.699, 22.672], [4.78, 3.45, 22.68], [5.027, 9.705, 18.397], [2.234, 10.302, 14.794], [4.68, 6.956, 18.944], [4.754, 4.484, 18.859], [4.773, 0.64, 22.625], [10.027, 8.369, 20.863], [3.027, 8.371, 20.863], [6.544, 1.638, 16.988], [8.276, 7.258, 21.148], [2.926, 5.475, 18.528], [6.618, 7.532, 17.39], [4.776, 7.258, 21.148], [3.028, 4.594, 22.255], [1.167, 9.676, 18.866], [1.278, 5.889, 22.623], [10.032, 7.186, 16.859], [6.513, 5.787, 18.548], [2.956, 9.326, 17.145], [1.146, 6.984, 19.04], [1.267, 8.279, 17.438], [1.656, 2.072, 15.301], [8.278, 3.451, 22.68], [8.298, 1.75, 19.033], [10.024, 5.841, 20.668], [7.905, 7.034, 15.07], [8.277, 2.007, 21.155], [4.779, 1.744, 19.036], [1.276, 3.448, 22.683], [3.019, 0.592, 20.668], [5.405, 8.937, 15.368], [3.027, 5.843, 20.669], [10.022, 0.592, 20.67], [3.034, 0.303, 18.567], [4.776, 8.698, 22.676], [6.524, 0.592, 20.669], [8.172, 3.099, 17.46], [2.77, 6.862, 17.086], [1.274, 0.639, 22.627], [6.528, 5.842, 20.665], [6.53, 3.121, 20.866], [3.025, 9.845, 22.253], [7.284, 1.971, 13.791], [9.599, 5.778, 14.722], [8.31, 9.817, 18.206], [8.915, 3.958, 13.92], [5.534, 7.212, 14.361], [0.398, 0.265, 14.772], [4.36, 1.45, 14.503], [3.542, 1.337, 16.867], [7.952, 9.86, 15.381], [3.902, 7.595, 13.629], [3.056, 3.961, 17.015], [6.272, 0.336, 14.586], [8.533, 5.361, 11.743]]}, "structure_after_r2SCAN": {"cell_angstrom": [10.5, 10.5, 28.0], "elements": "O O O O O O O O O O Si O O Si O Si O Si Si Si O O Si O Si Si O O O O O O O O O Si Si Si Si O O O O Si Si Si Si O O O O O O Si O Si Si Si O Si Si O O O Si O O O O O O O Hf O O Hf O O O Hf Hf O Hf O Hf Hf Hf Hf O Hf O O Hf O O O Hf Hf Hf O O O O O O O O O O O O Hf Hf O Hf Hf O O O Hf O O Hf O O O O O Hf O O O O O O Hf O O Hf O O O O Hf O Pa O O Ti Ti O O O O O Pa O", "tags": "0000001010011001100101110011100000010111111100110101001010111010101111111112112222111122112121221122222111122212112212111111212121221221221122221111111111111", "positions_angstrom": [[5.554, 1.892, 6.294], [6.562, 4.452, 5.785], [10.26, 9.547, 7.731], [0.335, 1.472, 8.85], [4.855, 10.169, 7.658], [3.696, 0.195, 5.317], [10.092, 7.228, 13.002], [0.95, 10.071, 5.404], [-0.031, 9.971, 13.072], [6.982, 8.707, 7.759], [5.445, 3.518, 6.588], [1.913, 8.57, 12.133], [4.385, 0.85, 11.586], [2.313, 3.588, 6.221], [0.058, 5.784, 7.996], [3.681, 6.87, 9.604], [2.433, 5.859, 12.134], [0.138, 5.9, 6.382], [1.889, 1.726, 8.453], [2.859, 1.188, 15.116], [4.656, 7.613, 8.563], [2.133, 7.012, 9.093], [2.998, 7.396, 12.279], [7.913, 3.448, 9.491], [2.177, 0.62, 5.778], [10.296, 10.442, 9.06], [6.357, 4.272, 16.815], [1.83, 0.83, 11.912], [8.876, 2.341, 11.681], [8.821, 9.131, 5.7], [3.919, 3.954, 6.13], [5.776, 3.847, 8.178], [0.394, 7.495, 6.032], [2.238, 0.575, 7.386], [6.264, 9.827, 5.518], [5.806, 0.183, 11.16], [7.304, 8.705, 6.146], [3.051, 1.653, 11.236], [0.821, 6.08, 9.371], [9.589, 1.642, 14.176], [8.794, 0.617, 9.539], [6.477, 5.627, 10.234], [3.965, 7.631, 10.998], [2.651, 4.701, 11.0], [7.601, 5.665, 6.228], [6.919, 4.729, 8.982], [8.131, 1.978, 10.246], [6.3, 9.998, 12.553], [7.612, 5.646, 7.85], [3.795, 5.266, 9.958], [9.173, 5.46, 5.781], [9.865, 2.165, 16.893], [2.057, 3.175, 7.769], [10.387, 9.056, 6.188], [0.442, 9.721, 10.349], [5.102, 0.3, 6.174], [7.106, 6.277, 11.574], [5.566, 8.991, 8.524], [1.258, 4.706, 10.139], [1.052, 9.892, 11.863], [8.564, 2.49, 13.266], [7.103, 7.134, 5.691], [6.108, 6.267, 12.803], [1.957, 2.213, 5.355], [9.371, 6.965, 11.592], [1.336, 4.87, 5.871], [5.741, 9.548, 10.015], [7.925, 7.695, 11.264], [2.988, 3.243, 11.623], [10.314, 6.914, 10.315], [2.927, 1.582, 9.64], [6.651, 1.447, 10.635], [4.665, 3.103, 17.186], [0.732, 4.924, 14.857], [-0.096, 9.948, 16.33], [1.134, 7.316, 20.912], [4.945, 6.372, 15.742], [8.243, 7.092, 18.751], [8.134, 5.95, 22.388], [9.885, 4.651, 22.017], [4.637, 2.067, 20.915], [4.637, 5.948, 22.384], [9.76, 5.796, 18.322], [9.375, 4.641, 16.557], [0.864, 3.604, 16.338], [8.147, 8.357, 16.639], [6.383, 9.9, 22.014], [6.387, 4.654, 22.015], [0.94, 4.583, 18.184], [6.474, 0.427, 18.377], [6.383, 8.427, 20.622], [1.266, 1.716, 18.711], [1.134, 2.065, 20.917], [8.072, 4.548, 18.68], [1.133, 8.756, 22.438], [8.132, 0.698, 22.392], [4.409, 8.091, 16.953], [10.017, 0.616, 18.223], [9.882, 9.902, 22.015], [2.885, 3.177, 20.631], [9.885, 3.177, 20.629], [8.131, 8.757, 22.434], [4.638, 3.507, 22.442], [4.89, 9.775, 18.206], [2.115, 10.336, 14.645], [4.499, 6.997, 18.744], [4.617, 4.539, 18.59], [4.631, 0.698, 22.387], [9.885, 8.427, 20.625], [2.884, 8.428, 20.625], [6.393, 1.666, 16.722], [8.134, 7.315, 20.91], [2.79, 5.534, 18.286], [6.44, 7.626, 17.298], [4.634, 7.316, 20.911], [2.886, 4.651, 22.017], [1.02, 9.735, 18.657], [1.135, 5.946, 22.386], [9.929, 7.223, 16.623], [6.34, 5.804, 18.303], [2.82, 9.395, 16.959], [1.015, 7.048, 18.809], [1.134, 8.347, 17.216], [1.503, 2.112, 15.063], [8.135, 3.508, 22.442], [8.123, 1.845, 18.793], [9.882, 5.898, 20.43], [7.75, 7.051, 15.004], [8.135, 2.065, 20.917], [4.655, 1.824, 18.796], [1.134, 3.505, 22.445], [2.877, 0.649, 20.431], [5.259, 8.94, 15.221], [2.884, 5.9, 20.431], [9.88, 0.649, 20.432], [2.881, 0.364, 18.368], [4.634, 8.756, 22.438], [6.382, 0.65, 20.431], [8.051, 3.174, 17.219], [2.622, 6.926, 16.853], [1.131, 0.697, 22.389], [6.386, 5.9, 20.428], [6.387, 3.178, 20.628], [2.883, 9.903, 22.016], [7.067, 1.954, 13.618], [9.407, 5.817, 14.506], [8.197, 9.886, 18.089], [8.579, 3.95, 13.975], [5.466, 7.19, 14.318], [0.277, 0.349, 14.641], [4.248, 1.519, 14.386], [3.347, 1.406, 16.684], [7.74, 9.887, 15.402], [3.798, 7.525, 13.639], [2.906, 4.022, 16.766], [6.137, 0.341, 14.5], [8.565, 5.526, 11.937]]}, "run_times": ["melt and quench of 2 cells with the learned potential PET-MAD, 64 runs (157 atoms): 2,881 to 5,072 s each on 4 vCPUs (AMD EPYC, Intel Xeon).", "r²SCAN relaxation, 128 runs (157 atoms): 194 to 1,286 s each on 16 vCPUs (AMD EPYC, Intel Xeon).", "HSE06 single point, 4 runs (157 atoms): 409 to 692 s each on 16 vCPUs (AMD EPYC)."]}